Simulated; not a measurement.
{"material": "amorphous Hf₅₃Lu₃₀Y₁₇ oxide", "family": "amorphous high-κ oxides", "design": {"base": "Hf", "second": "Lu", "second_percent": 30, "third": "Y", "third_percent": 17, "fourth": null, "fourth_percent": 0, "nitrogen": 0}, "nominal_atomic_percent": {"Hf": 19.17, "Lu": 10.85, "O": 63.83, "Y": 6.15}, "method": "One cell of this glass, which learned potentials quenched from the melt and DFT then relaxed. One cell's values scatter about the glass's. Springs kept the hot anions from pairing. So fast a quench leaves more disorder than a real glass has, and the composition may really crystallise or unmix. VASP then calculated the cells in r²SCAN+rVV10 at one k-point, without spin. A cell counts as relaxed if no force is over 0.15 eV/Å. A learned potential proposes how the ions follow a strain or a field, and directions in which it slides are pinned. That can leave one cell's modulus a fifth too high. The moduli are Voigt's averages, an upper bound. Neighbours are counted within 1.32 times the cation's usual distance to its three nearest anions, and their means are over the cations. The mean bond length averages each kind of bond's median. The formation energy is from the elements' crystals and molecules, whose runs had their own cutoff and k-meshes, with no correction. The electrons' responses are plain r²SCAN's. The spectrum is of independent electrons on a finer mesh, with the empty bands raised by HSE06's shift. Tauc's line is fitted where α is 30,000 to 200,000 per cm, and no gap is given where it ends well below the cells' lowest transitions. The index is at 633 nm, from ε∞ in a finite field, with that spectrum's dispersion.", "check_against_measurements": {"summary": "Against measurements on dense films and bulk glasses of oxides and oxynitrides, this method's mean error, and its root-mean-square error in a change, were: density 1% low and 5% (45 cases); Young's modulus 18% low and 21% (29 cases); index 1% high and 3% (34 cases); dielectric constant κ 3% low and 37% (76 cases); Tauc gap 13% low and 23% (31 cases, and 1 with no value). Over amorphous materials of all sorts, they were 1% high and 2% for 50 bond lengths, and 1% high and 13% for 53 coordination numbers. No formation energy or thermal conductivity was compared.", "properties": {"density": {"bar": "met", "least_change_taken_as_resolved": "12%"}, "Young's modulus": {"bar": "missed, with an error in a change of 21% (23% among films), against a bar of 11% and 64% for predicting no change", "least_change_taken_as_resolved": "26%"}, "refractive index": {"bar": "missed, with an error in a change of 4.1% among films, against a bar of 3.5% and 19% for predicting no change", "least_change_taken_as_resolved": "7%"}, "dielectric constant κ": {"bar": "missed, with an error in a change of 37% (45% among films), against a bar of 15% and 90% for predicting no change", "least_change_taken_as_resolved": "57%"}, "Tauc gap": {"bar": "missed, with an error in a change of 23%, against a bar of 9% and 39% for predicting no change", "least_change_taken_as_resolved": "26%"}, "mean bond length": {"bar": "missed, with an error in a change of 2.7% among films, against a bar of 2% and 22% for predicting no change", "least_change_taken_as_resolved": "4%"}, "mean coordination number": {"bar": "missed, with an error in a change of 13% (15% among films), against a bar of 10% and 69% for predicting no change", "least_change_taken_as_resolved": "17%"}}}, "atoms_in_the_cell": {"Hf": 19, "Lu": 11, "O": 65, "Y": 7}, "density_g_per_cm3": 8.641, "youngs_modulus_gpa": 145.534, "mean_coordination": 6.459, "mean_bond_length_angstrom": 2.188, "formation_energy_ev_per_atom": -3.78, "bulk_modulus_gpa": 104.366, "shear_modulus_gpa": 57.406, "failures": [], "structure_from_the_learned_potential": {"cubic_cell_side_angstrom": 11.086, "positions_angstrom": {"Hf": [[2.801, 6.241, 8.958], [6.025, 10.449, 3.814], [8.377, 7.048, 5.358], [5.467, 5.654, 7.606], [8.217, 0.349, 0.918], [0.955, 9.017, 10.586], [8.89, 9.672, 8.802], [5.565, 4.224, 4.141], [2.621, 3.529, 11.079], [8.001, 3.213, 7.426], [7.64, 8.255, 0.816], [5.128, 5.582, 0.493], [4.647, 9.412, 1.057], [10.69, 7.559, 2.818], [8.574, 10.046, 5.762], [8.47, 5.093, 2.568], [10.791, 1.498, 9.788], [3.013, 0.001, 9.647], [2.97, 6.336, 5.807]], "Lu": [[5.324, 1.783, 1.561], [6.239, 0.44, 9.545], [8.527, 6.546, 8.43], [5.339, 8.957, 6.862], [2.567, 9.25, 4.107], [0.011, 3.011, 2.035], [0.087, 1.076, 5.979], [10.422, 4.41, 5.386], [0.09, 5.836, 11.024], [5.446, 7.348, 3.721], [2.544, 2.676, 4.257]], "O": [[0.812, 1.504, 3.592], [1.195, 10.262, 5.516], [1.629, 7.218, 4.36], [6.874, 8.769, 5.108], [0.421, 5.788, 2.149], [3.449, 4.898, 7.373], [9.061, 0.17, 10.039], [9.479, 8.668, 4.446], [0.896, 9.173, 2.715], [2.158, 3.468, 2.005], [8.797, 7.049, 1.978], [1.591, 6.803, 7.223], [0.926, 0.033, 10.582], [7.101, 5.33, 0.807], [1.441, 7.183, 9.97], [2.979, 5.588, 0.424], [4.498, 10.873, 2.523], [7.131, 4.741, 8.538], [3.729, 8.16, 2.477], [6.632, 3.214, 5.676], [7.056, 3.592, 2.898], [8.13, 8.12, 9.927], [5.059, 5.644, 5.557], [6.777, 7.075, 7.11], [4.013, 7.991, 5.209], [4.198, 7.319, 7.731], [6.616, 1.936, 8.068], [10.935, 7.873, 0.739], [7.061, 0.742, 2.619], [8.992, 9.718, 1.61], [7.175, 10.061, 7.757], [4.632, 3.506, 0.48], [6.37, 8.911, 2.521], [6.741, 10.082, 0.144], [9.849, 1.31, 1.534], [9.155, 8.189, 7.007], [4.641, 2.536, 3.587], [0.558, 2.855, 11.001], [4.576, 0.337, 11.007], [4.638, 10.467, 5.28], [9.787, 6.127, 4.174], [1.768, 4.561, 9.463], [9.557, 0.329, 4.614], [5.629, 7.623, 0.464], [7.153, 5.992, 4.067], [10.659, 8.864, 9.133], [4.582, 10.924, 8.258], [4.757, 5.631, 9.565], [9.88, 10.662, 7.182], [0.633, 1.51, 8.084], [2.865, 4.788, 4.465], [7.036, 1.848, 0.073], [9.218, 2.709, 8.992], [2.032, 9.66, 8.608], [9.581, 5.471, 9.793], [8.917, 5.353, 6.586], [3.377, 2.089, 6.178], [2.942, 2.058, 9.622], [9.576, 4.278, 1.078], [2.977, 9.412, 11.035], [4.85, 5.552, 2.628], [0.969, 3.182, 5.844], [7.093, 0.368, 5.286], [9.647, 3.613, 3.595], [9.368, 2.604, 6.087]], "Y": [[2.208, 3.077, 7.714], [8.124, 2.089, 4.221], [2.537, 5.903, 2.596], [8.163, 3.907, 10.573], [10.727, 10.851, 2.915], [5.254, 1.23, 6.448], [0.66, 8.884, 7.169]]}}, "structure_relaxed_by_dft": {"cubic_cell_side_angstrom": 11.028, "positions_angstrom": {"Hf": [[2.774, 6.223, 8.876], [5.999, 10.405, 3.791], [8.314, 7.038, 5.345], [5.446, 5.641, 7.55], [8.183, 0.337, 0.897], [0.94, 8.923, 10.589], [8.844, 9.644, 8.771], [5.484, 4.237, 4.126], [2.666, 3.494, 10.998], [7.954, 3.229, 7.404], [7.605, 8.164, 0.835], [5.11, 5.612, 0.465], [4.631, 9.381, 1.025], [10.724, 7.45, 2.862], [8.52, 10.021, 5.744], [8.429, 5.082, 2.559], [10.719, 1.531, 9.789], [2.96, 11.0, 9.59], [2.949, 6.292, 5.745]], "Lu": [[5.302, 1.8, 1.573], [6.197, 0.444, 9.481], [8.48, 6.529, 8.428], [5.271, 8.952, 6.863], [2.603, 9.291, 4.053], [0.035, 3.028, 2.063], [0.099, 1.068, 5.944], [10.354, 4.406, 5.404], [0.152, 5.636, 10.947], [5.406, 7.324, 3.717], [2.559, 2.616, 4.221]], "O": [[0.799, 1.473, 3.607], [1.168, 10.176, 5.476], [1.591, 7.1, 4.258], [6.836, 8.746, 5.069], [0.407, 5.543, 2.204], [3.465, 4.853, 7.285], [8.999, 0.208, 9.974], [9.449, 8.652, 4.427], [0.916, 9.137, 2.679], [2.261, 3.349, 1.986], [8.81, 7.027, 2.02], [1.536, 6.702, 7.138], [0.922, 0.032, 10.531], [7.097, 5.464, 0.784], [1.385, 7.133, 9.858], [2.947, 5.556, 0.393], [4.434, 10.798, 2.539], [7.07, 4.741, 8.536], [3.716, 8.101, 2.442], [6.576, 3.282, 5.68], [6.964, 3.592, 2.839], [8.091, 8.093, 9.9], [5.063, 5.729, 5.501], [6.728, 7.099, 7.102], [3.933, 7.983, 5.179], [4.125, 7.283, 7.646], [6.541, 1.968, 8.029], [10.988, 7.683, 0.81], [7.044, 0.732, 2.606], [8.977, 9.643, 1.552], [7.146, 10.045, 7.701], [4.682, 3.527, 0.434], [6.351, 8.867, 2.49], [6.702, 10.029, 0.144], [9.834, 1.299, 1.481], [9.123, 8.158, 6.986], [4.697, 2.423, 3.682], [0.568, 2.943, 10.95], [4.517, 0.34, 10.974], [4.59, 10.427, 5.238], [9.745, 6.115, 4.209], [1.784, 4.526, 9.383], [9.472, 0.358, 4.591], [5.568, 7.626, 0.399], [7.119, 5.96, 4.044], [10.592, 8.832, 9.128], [4.548, 10.818, 8.201], [4.717, 5.647, 9.492], [9.842, 10.618, 7.154], [0.596, 1.542, 8.071], [3.059, 4.713, 4.393], [6.996, 1.847, 0.082], [9.145, 2.709, 8.981], [2.007, 9.585, 8.539], [9.554, 5.39, 9.728], [8.808, 5.319, 6.578], [3.266, 1.964, 6.168], [2.947, 2.037, 9.554], [9.46, 4.191, 1.069], [2.957, 9.323, 10.946], [4.848, 5.54, 2.567], [1.007, 3.229, 5.777], [7.029, 0.402, 5.267], [9.567, 3.606, 3.604], [9.32, 2.58, 6.083]], "Y": [[2.185, 3.067, 7.668], [8.043, 2.11, 4.2], [2.546, 5.84, 2.552], [8.033, 3.872, 10.541], [10.631, 10.757, 2.904], [5.206, 1.258, 6.386], [0.613, 8.804, 7.131]]}}, "run_times": ["melt and quench on the learned potential PET-MAD-S 1.6 (with VASP's single points, to correct its pressure), 6 runs (97 to 102 atoms): 6,865 to 13,075 s each on 4 vCPUs (AMD EPYC).", "r²SCAN+rVV10 relaxation in VASP, 6 runs (97 to 102 atoms): 1,519 to 4,811 s each on 16 vCPUs (AMD EPYC, Intel Xeon).", "r²SCAN response to a field in VASP, 4 runs (97 to 102 atoms): 1,774 to 4,717 s each on 16 vCPUs (AMD EPYC, Intel Xeon).", "r²SCAN+rVV10 force constants in VASP, 4 runs (97 to 102 atoms): 1,104 to 1,655 s each on 16 vCPUs (AMD EPYC, Intel Xeon).", "r²SCAN+rVV10 elastic constants in VASP, 6 runs (97 to 102 atoms): 1,564 to 3,390 s each on 16 vCPUs (AMD EPYC, Intel Xeon).", "HSE06 levels in VASP, 4 runs (97 to 102 atoms): 650 to 951 s each on 16 vCPUs (AMD EPYC).", "r²SCAN optical spectrum in VASP, 4 runs (97 to 102 atoms): 1,102 to 2,436 s each on 16 vCPUs (AMD EPYC, Intel Xeon)."]}